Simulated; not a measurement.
{"formula": "MnFe", "space_group": "P4/mmm", "property": "plasma frequency and Fermi velocity", "method": {"name": "r²SCAN", "program": "The DFT code and BoltzTraP2 26.3.1", "known_error": "In our tests on 28 metals, its plasma frequencies missed the measured ones by 13% in the median and were mostly too high, most of all in the magnets Fe and FeSn, at 1.7 and 2.6 times the measured."}, "notes": ["BoltzTraP2 interpolated the bands from 613 irreducible k-points. The sums over the Fermi surface are at 300 K, without spin–orbit coupling. The plasma frequency is Drude's, unscreened. All electrons are taken to have one mean free path λ, which isn't calculated. Correlations that make electrons heavier are left out.", "These are the figures of the magnetic order that is given, and can change much with that order.", "The remaining notes are on the crystal's structure and ground state.", "r²SCAN puts the magnetic metals Cr, Fe and Co too low in energy beside many of their compounds, so one that has been made can seem unstable, most of all where that element is among its competing phases.", "r²SCAN can give a metal moments that are too large, or that the real one lacks, and can choose the wrong order.", "r²SCAN's large moments on Mn made several metals' volumes over 5% too large in our tests."], "structure": {"cell": {"a": 2.505, "c": 4.043}, "sites": [["Mn", "1a", 0, 0, 0], ["Fe", "1d", 0.5, 0.5, 0.5]], "relaxed_in": "r²SCAN", "starting_structure": "a calculated one from the Alexandria database"}, "values": {"plasma_frequency_eV": 3.82, "rms_fermi_velocity_1e5_m_per_s": 4.16, "resistivity_times_mean_free_path_1e-16_ohm_m2": 15.2, "lowest_plasma_frequency_eV": 3.2, "highest_plasma_frequency_eV": 4.1, "resistivity_times_mean_free_path_along_best_axis_1e-16_ohm_m2": 13.5, "resistivity_times_mean_free_path_along_worst_axis_1e-16_ohm_m2": 20.2, "spin_polarisation_of_current_percent": 26}, "ground_state": {"method": "r²SCAN", "program": "dft", "energy_above_hull_meV_per_atom": 62, "magnetic_order": "ferrimagnetic"}, "notes_on_the_results": {"notes": ["The plasma frequency is 4.10 eV in the ab plane and 3.20 along c, with a root mean square of 3.82.", "The resistivity times λ is 13.5 × 10⁻¹⁶ Ω m² in the ab plane and 20.2 along c, with a harmonic mean of 15.2.", "The mean plasma frequency is 3.03 eV for the majority spin and 2.32 eV for the minority spin, which add in squares. In these sums the two spins have 0.15 and 0.26 states per eV and atom, with root-mean-square velocities of 5.50 and 3.16 × 10⁵ m/s. With one relaxation time, the current's spin polarisation is 26%, in favour of the majority spin."]}, "run_times": {"this_property": ["r²SCAN single point with band energies, 3 runs (4 atoms, 4,500 k-points, spin-polarised): from 11 s (bands at 251 k-points) to 27 s (bands at 613 k-points) on 16 vCPUs, summing to 49 s.", "BoltzTraP2, band interpolation and Boltzmann transport, 2 runs (4 atoms, 9 bands): 13 s (251 irreducible k-points) and 14 s (613 irreducible k-points) on 4 vCPUs (Intel Xeon).", "Together these used 15 vCPU-minutes."]}}